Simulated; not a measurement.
{"formula": "Np2N2Se", "space_group": "P-3m1", "property": "effective masses", "method": {"name": "r²SCAN without spin–orbit coupling or phonons, as the bare bands' conductivity masses, averaged over each edge's carriers at 300 K", "program": "The DFT code and BoltzTraP2 26.3.1", "known_error": "We have no test on magnets or on f bands, whose masses depend strongly on the functional."}, "notes": ["A carrier's mass is the harmonic mean over directions.", "The distance to the next band is the least at one k-point, among the states within 0.1 eV of the edge.", "The moments are held in their order, which a real crystal may have lost at 300 K. Another order, even of nearly the same energy, can halve or double a heavy mass.", "In reality an actinide's 5f bands are much changed by spin–orbit coupling and by correlation, which are left out, so the figures for any edge that is made of them are only a rough guide.", "The remaining notes are on the crystal's structure and ground state.", "A partly filled 5f shell has several states in r²SCAN, and a calculation can end in one that is up to 0.1 eV per atom above the lowest, with another gap and another ranking of the magnetic orders.", "The ground state's moments on neptunium are the spins alone, without the orbital moments that spin–orbit coupling brings. The real moments on neptunium, and their order, may be quite different, or they may vanish.", "r²SCAN puts the filled 5f levels of neptunium too high and the empty ones too low, so the real gap may be much wider than r²SCAN's.", "With spin–orbit coupling a gap in r²SCAN is usually too narrow, so it needn't be nearer the real one than the gap without.", "r²SCAN can choose the wrong magnetic order, or give one to a crystal that really has none."], "caution": "Some of these results are doubtful; see the notes after them.", "values": {"electron_mass_mₑ": 3.0, "electron_masses_by_direction_mₑ": {"in the ab plane": 2.0, "along c": 38}, "electron_density_of_states_mass_mₑ": 5.0, "effective_density_of_conduction_states_at_300_K_per_cm3": 2.8e+20, "conduction_bottom_at": "K", "distance_to_the_next_conduction_band_of_its_spin_eV": 0.27, "hole_mass_mₑ": 1.6, "hole_masses_by_direction_mₑ": {"in the ab plane": 1.1, "along c": 47}, "hole_density_of_states_mass_mₑ": 3.7, "effective_density_of_valence_states_at_300_K_per_cm3": 1.8e+20, "valence_top_at": "K", "distance_to_the_next_valence_band_of_its_spin_eV": 0.29}, "structure": {"cell": {"a": 3.826, "c": 7.026}, "sites": [["Np", "2d", "1/3", "2/3", 0.2955], ["N", "2d", "1/3", "2/3", 0.6274], ["Se", "1a", 0, 0, 0]], "relaxed_in": "r²SCAN", "starting_structure": "a calculated one, made by putting other elements into a structure from the Materials Project or the Crystallography Open Database and relaxing it with the learned potential PET-OMat"}, "ground_state": {"method": "r²SCAN", "program": "dft", "energy_above_hull_meV_per_atom": 0, "magnetic_order": "antiferromagnetic"}, "notes_on_the_results": {"notes": ["The gap of these bands, 0.62 eV, is well under HSE06's, 1.72, so their edges may be other states than the real ones, or have other shapes.", "The remaining notes are on the crystal's structure and ground state.", "Against the structure on which the magnetic orders were first compared, the lowest one's relaxation strains the crystal by up to 2.1%."]}, "run_times": {"this_property": ["r²SCAN single point with band energies, 5 runs (5 atoms, 1,352 k-points, spin-polarised): from 33 s (bands at 84 k-points) to 75 s (bands at 320 k-points) on 16 vCPUs (Intel Xeon), summing to 4.8 min.", "BoltzTraP2, band interpolation and Boltzmann transport (5 atoms, 12 bands, 315 irreducible k-points): 13 s on 4 vCPUs (Intel Xeon).", "Together these used 77 vCPU-minutes."]}}